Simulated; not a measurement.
{"formula": "Pr(OH)3", "space_group": "P6_3/m", "property": "relaxed structure and formation energy", "method": {"name": "r²SCAN", "program": "our DFT code", "known_error": "On compounds of trivalent lanthanides with 4f in the core in our tests, it missed measured volumes by 1.5% and five formation enthalpies by 0.1 eV per atom on average. Its competing phases and elements may have used any of our builds. Put on one zero, their energies agreed within 0.13 meV per atom in nine of ten, but about one magnetic run in fifty ended in another state."}, "notes": ["A learned potential took the relaxation's first steps, and DFT finished it. No distortion of lower symmetry was looked for, except any that an order of spins or orbitals brings, so the crystal may be unstable against one.", "The hull is built from a list of measured and predicted phases of these elements, in the same method. Most of those were relaxed by a learned potential and then loosely by DFT, which in a few left the potential's cell as it was.", "The formation energy leaves out zero-point energy, which matters with so much hydrogen.", "The formation energy is relative to double hcp Pr, O₂ molecules and H₂ molecules.", "Pr is calculated as trivalent, with its 4f electrons held in the core, so their moment and levels are left out. Its PAW file is pslibrary's, regenerated with an added f projector that was set by agreement with VASP.", "Holding 4f in the core leaves false steps in formation energy from one lanthanide to the next. In our tests against measurement, and relative to La₂O₃, the sesquioxides in plain r²SCAN are bound too weakly by 0.4 eV for each Pr, 0.25 for Nd and 0.1 for Sm, and too strongly by up to 0.1 for Tb to Er and 0.2 for Tm. Gd's and Lu's, with 4f in the valence, are 0.15 and 0.2 too weak on that scale. The steps are smaller in alloys. The energy above the hull mostly cancels these steps. A frozen 4f shell overstates the lanthanides' contraction. In our r²SCAN tests against measured cells, insulators' volumes were typically 2% too large with Pr or Nd and 1 to 2% too small with Dy to Tm, against 0.5% too large with Y, La or Lu. Pr's filled 4f level can really lie above the anions' bands, and narrow the gap greatly. Pr₂O₃'s measured optical gap is 3.9 eV (quoted by Boust et al., arXiv:2110.00400), while in our test HSE06 gave 5.3 with Pr's 4f shell frozen.", "The gap in r²SCAN is usually too narrow, unless a real 4f level lies inside it."], "caution": "Some of these results are doubtful; see the notes after them.", "structure": {"cell": {"a": 6.494, "c": 3.773}, "sites": [["Pr", "2c", "1/3", "2/3", 0.25], ["O", "6h", 0.3921, 0.0819, 0.25], ["H", "6h", 0.2749, 0.1313, 0.25]], "relaxed_in": "r²SCAN", "before_relaxation": {"source": "a calculated one from the Materials Project", "space_group": "P6_3/m", "cell": {"a": 6.467, "c": 3.764}, "sites": [["Pr", "2c", "1/3", "2/3", 0.25], ["O", "6h", 0.3908, 0.0818, 0.25], ["H", "6h", 0.2749, 0.1344, 0.25]]}}, "values": {"formation_energy_eV_per_atom": -2.055, "energy_above_hull_meV_per_atom": 0, "band_gap_eV": 4.27, "gap_is_direct": true, "least_direct_gap_eV": 4.27, "density_g_per_cm3": 4.63, "volume_Å3_per_atom": 9.84, "magnetic_order_without_4f_moments": "none", "dimensions_of_bonding": 3, "is_polar": false, "nearest_neighbours_Å": {"O–H": 0.96, "Pr–O": 2.53}, "neighbours": {"Pr": "9 O (3 at 2.53 and 6 at 2.55 Å) [PrO₉ tricapped trigonal prism]", "O": "1 H at 0.96 Å and 3 Pr (1 at 2.53 and 2 at 2.55 Å)", "H": "1 O at 0.96 Å, facing 2 O at 2.47 Å (O–H···O 114°)"}, "shortest_distances_of_other_pairs_Å": {"Pr–Pr": 3.77}, "lowest_mixture_of_other_formulas": [{"formula": "PrO(OH)", "space_group": "P2_1/m", "share_of_atoms": 0.571, "formation_energy_eV_per_atom": -2.704, "structure_is_by_analogy": true}, {"formula": "H2O", "space_group": "Cmc2_1", "share_of_atoms": 0.429, "formation_energy_eV_per_atom": -1.045, "structure_is_from": "the Materials Project"}], "energy_above_that_mixture_meV_per_atom": -62}, "measured": ["The measured standard entropy is 18.81 J/(K·mol of atoms) (quoted by Pan and Zhu, arXiv:2405.03515, 2024).", "Measured: density 4730 kg/m³ (hexagonal).", "Measured: density 4.69 g/cm³.", "Measured: formation enthalpy -1419 kJ/mol, or -2.101 eV/atom (298 K).", "Measured: formation enthalpy -1419 kJ/mol (298 K)."], "notes_on_the_results": {"notes": ["Through its 9 O, Pr shares faces with 2 Pr, and edges with 6 Pr.", "Learned potentials relaxed some other structures of this formula and put them higher, and DFT didn't calculate them, so one may still be lower. The nearest is in space group P2_1/m, and is estimated to lie about 5 meV per atom higher.", "The relaxed crystal is itself among the listed phases, one from the Materials Project, and the Materials Project or the COD lists a sample in its space group.", "No moments survive from a start with parallel spins.", "The band gap is direct, at Γ."]}, "run_times": {"relaxation_and_ground_state": ["The learned potential PET-OMat, first guess at the structure, which DFT may not use (14 atoms): 7 s on 4 vCPUs (AMD EPYC).", "Our DFT code, r²SCAN single point, 2 runs (14 atoms): 6 s (96 k-points, spin-polarised) and 9 s (360 k-points) on 4 vCPUs (AMD EPYC).", "Our DFT code, r²SCAN relaxation (14 atoms, 96 k-points, 8 steps): 9 s on 4 vCPUs (AMD EPYC).", "Our DFT code, r²SCAN single point with band energies, 2 runs (14 atoms, 96 k-points): 5 s (bands at 3 k-points) and 9 s (bands at 86 k-points) on 4 vCPUs (AMD EPYC).", "Together these used 3.0 vCPU-minutes."]}}